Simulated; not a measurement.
{"formula": "ZrCuGeAs", "space_group": "P4/nmm", "property": "Seebeck coefficient against doping and temperature", "of": {"carriers": "electrons"}, "method": {"name": "Boltzmann equation at a constant relaxation time, on HSE06's bands with spin–orbit coupling, as our own script fitted them to its levels and r²SCAN's", "program": "The DFT code and BoltzTraP2 26.3.1", "known_error": "In our tests on five undoped semimetals at 300 K, it had the wrong sign in two, and missed the measured coefficients by 8 to 79 μV/K, while it gave another, Fe₂VAl, a false gap of about 1 eV. In later tests with the DFT code on ScAs and WSi₂, whose bands overlap by over 1 eV, it had the right signs, and missed their small coefficients by up to 7 μV/K. Our only test on a doped crystal whose bands overlap by over 0.1 eV in r²SCAN was Cu₃SbSe₄, which is really a semiconductor, and there it missed measured coefficients by up to 370 μV/K."}, "notes": ["BoltzTraP2 interpolated the bands from 690 k-points that symmetry leaves distinct, and misses further points near the edges by about 15 meV.", "Each mass is that of one parabolic band with as many electrons and the same conductivity or Seebeck coefficient. Those are of the electrons alone, and count the undoped crystal's own among them.", "The values without an axis are for grains of all orientations side by side.", "While one sign of carrier conducts, the coefficient depends on how the relaxation time changes with energy, and not on its length. The second set of values has scattering in proportion to the density of states, which in doped crystals missed measurements by more, nearly always falling short, and sometimes had the wrong sign. Among undoped semimetals it had the measured sign in CoSi, NbP, NbAs, TaAs and ScAs, but on r²SCAN's bands not in Fe₂VAl.", "Doping only moves the Fermi level in the static crystal's bands, which is crude at 10²¹ per cm³. Phonon drag and polarons are left out, and whether the crystal can be so doped or so heated isn't calculated."], "caution": "Some of these results are doubtful; see the notes after them.", "values": {"seebeck_coefficient_microvolt_per_K": null}, "structure": {"origin_choice": 2, "cell": {"a": 3.711, "c": 9.67}, "sites": [["Zr", "2c", 0.25, 0.25, 0.2733], ["Cu", "2a", 0.75, 0.25, 0], ["Ge", "2b", 0.75, 0.25, 0.5], ["As", "2c", 0.25, 0.25, 0.8263]], "relaxed_in": "r²SCAN", "starting_structure": "a calculated one from the Materials Project"}, "ground_state": {"method": "r²SCAN", "program": "dft", "energy_above_hull_meV_per_atom": 2, "magnetic_order": "none"}, "notes_on_the_results": {"notes": ["The interpolation misses further points near the edges by about 15 meV, which is more than our check allows. So the figures are only a guide, and aren't counted as this crystal's values.", "The bands are r²SCAN's, corrected by a fit to HSE06's own levels at 52 k-points. Near the edges the fit misses a point that is left out of it by about 6 meV, on average.", "The bands have an overlap of 0.56 eV, against an overlap of 0.54 eV in r²SCAN with spin–orbit coupling. A narrow gap or an overlap can change much with the method, and these results with it.", "Within 0.3 eV of their bottom, the conduction bands have minima at a point near k = (0.32, 0.15, 0) (8 valleys) and at a point near k = (0.41, 0.07, 0) (8 valleys, 0.03 eV higher). Here k is in the reciprocal axes of the conventional cell. Valleys with a barrier of under 15 meV between them count as one.", "If the real crystal has a gap, even HSE06 may leave it too narrow or closed, since the structure was relaxed without one, which can move the bonds that set it.", "The undoped crystal's own electrons and holes change the coefficient by 10 μV/K or more up to 10²¹ per cm³ at 300 K, up to 10²¹ at 600 K and up to 10²¹ at 900 K, and the second set's often at heavier doping and lower temperature too. Those values hang on the overlap, and on giving electrons and holes the same relaxation time.", "The undoped values hang on the overlap, and the coefficient above all on the assumption that electrons and holes have the same relaxation time. At 300, 600 and 900 K the two sets disagree even in its sign, so the bands alone don't settle it.", "The highest power factor is sought among the dopings of 10¹⁷ to 10²¹ per cm³ that give the coefficient the carriers' own sign, and leave the Fermi level within 0.5 eV of the overlap. At 300, 600 and 900 K it is still rising at one of those limits. At 300, 600 and 900 K its coefficient is under 100 μV/K in size, so the carriers' own conduction of heat would leave a poor thermoelectric."]}, "run_times": {"this_property": ["r²SCAN+SOC single point with band energies, 13 runs (8 atoms, 384 k-points): from 11 s (bands at 22 k-points) to 28 s (bands at 85 k-points) on 16 vCPUs (AMD EPYC), summing to 4.2 min.", "Gaussian-process model of a hybrid's correction to the bands, 4 runs: 2 to 3 s each on 4 vCPUs (AMD EPYC), summing to 10 s.", "HSE06+SOC single point with band energies, 3 runs (8 atoms, 36 k-points, light settings): from 5.6 min (bands at 12 k-points) to 9.4 min (bands at 18 k-points) on 16 vCPUs (AMD EPYC), summing to 22 min.", "BoltzTraP2, band interpolation and Boltzmann transport (8 atoms, 7 bands, 690 irreducible k-points): 25 s on 4 vCPUs (AMD EPYC).", "BoltzTraP2, band interpolation and search for valleys (8 atoms, 7 bands, 690 irreducible k-points): 22 s on 4 vCPUs (AMD EPYC).", "Together these used 6.9 vCPU-hours."]}}